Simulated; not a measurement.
{"formula": "CuScZrS4", "space_group": "Imma", "property": "Seebeck coefficient against doping and temperature", "of": {"carriers": "holes"}, "method": {"name": "Boltzmann equation at a constant relaxation time, on r²SCAN's bands with spin–orbit coupling", "program": "The DFT code and BoltzTraP2 26.3.1", "known_error": "In our tests on six undoped semimetals at 300 K, it had the wrong sign in four, and missed the measured coefficients by 9 to 177 μV/K. In later tests with the DFT code on ScAs and WSi₂, whose bands overlap by over 1 eV, it had the right signs, and missed their small coefficients by up to 7 μV/K. In our tests on 18 doped crystals with gaps under 1 eV in r²SCAN, it missed 76 measured coefficients by 24 μV/K in the median, and nine in ten by under 100."}, "notes": ["BoltzTraP2 interpolated the bands from 175 k-points that symmetry leaves distinct, and misses further points near the edges by about 2 meV.", "The undoped values hang on the gap, and the coefficient above all on the assumption that electrons and holes have the same relaxation time.", "Each mass is that of one parabolic band with as many holes and the same conductivity or Seebeck coefficient. Those are of the holes alone, and count the undoped crystal's own among them.", "The values without an axis are for grains of all orientations side by side.", "While one sign of carrier conducts, the coefficient depends on how the relaxation time changes with energy, and not on its length. The second set of values has scattering in proportion to the density of states, which in doped crystals missed measurements by more, nearly always falling short, and sometimes had the wrong sign.", "The highest power factor is sought among the dopings of 10¹⁷ to 10²¹ per cm³ that give the coefficient the carriers' own sign, and leave the Fermi level within 0.5 eV of the gap.", "Doping only moves the Fermi level in the static crystal's bands, which is crude at 10²¹ per cm³. Phonon drag and polarons are left out, and whether the crystal can be so doped or so heated isn't calculated.", "The remaining notes are on the crystal's structure and ground state.", "r²SCAN puts Cu's and Ag's filled d levels too high, so such a compound's gap is typically 0.6 to 1.1 eV too narrow, and can close."], "caution": "Some of these results are doubtful; see the notes after them.", "values": {"net_doping_per_cm3": [1e+18, 1e+19, 1e+20, 1e+21], "seebeck_coefficient_microvolt_per_K": {"300 K": [29, 297, 165, 50], "600 K": [-12, 79, 232, 94], "900 K": [-10, 18, 195, 127]}, "seebeck_coefficient_with_scattering_by_density_of_states_microvolt_per_K": {"300 K": [-172, -51, 88, 19], "600 K": [-104, -116, -13, 41], "900 K": [-82, -87, -87, 44]}, "seebeck_coefficient_by_axis_microvolt_per_K": {"a": {"300 K": [136, 291, 152, 50], "600 K": [26, 124, 230, 97], "900 K": [-3, 30, 206, 130]}, "b": {"300 K": [-49, 304, 177, 49], "600 K": [-51, 31, 231, 92], "900 K": [-41, -16, 171, 124]}, "c": {"300 K": [23, 298, 167, 50], "600 K": [4, 93, 235, 95], "900 K": [23, 50, 208, 127]}}, "conductivity_over_relaxation_time_1e18_per_ohm_m_s": {"300 K": [0.19, 0.45, 4.0, 32], "600 K": [1.3, 1.2, 3.7, 30], "900 K": [3.0, 3.0, 4.2, 27]}, "conductivity_over_relaxation_time_by_axis_1e18_per_ohm_m_s": {"a": {"300 K": [0.16, 0.53, 4.3, 31], "600 K": [1.0, 1.1, 3.8, 29], "900 K": [2.7, 2.7, 4.1, 27]}, "b": {"300 K": [0.21, 0.38, 3.7, 32], "600 K": [1.5, 1.4, 3.7, 30], "900 K": [3.6, 3.5, 4.3, 26]}, "c": {"300 K": [0.19, 0.44, 3.9, 32], "600 K": [1.2, 1.2, 3.7, 30], "900 K": [2.7, 2.7, 4.1, 27]}}, "undoped_seebeck_coefficient_microvolt_per_K": {"300 K": -69, "600 K": -22, "900 K": -13}, "undoped_seebeck_coefficient_with_scattering_by_density_of_states_microvolt_per_K": {"300 K": -156, "600 K": -102, "900 K": -82}, "undoped_seebeck_coefficient_by_axis_microvolt_per_K": {"a": {"300 K": 23, "600 K": 14, "900 K": -7}, "b": {"300 K": -126, "600 K": -59, "900 K": -43}, "c": {"300 K": -71, "600 K": -6, "900 K": 20}}, "undoped_conductivity_over_relaxation_time_1e18_per_ohm_m_s": {"300 K": 0.21, "600 K": 1.3, "900 K": 3.0}, "undoped_conductivity_over_relaxation_time_by_axis_1e18_per_ohm_m_s": {"a": {"300 K": 0.16, "600 K": 1.0, "900 K": 2.7}, "b": {"300 K": 0.26, "600 K": 1.5, "900 K": 3.6}, "c": {"300 K": 0.21, "600 K": 1.2, "900 K": 2.7}}, "undoped_carriers_of_each_sign_per_cm3": {"300 K": 1.1e+18, "600 K": 9.8e+18, "900 K": 3e+19}, "fermi_level_below_the_valence_band_top_eV": {"300 K": [-0.06, -0.02, 0.06, 0.22], "600 K": [-0.12, -0.09, 0.01, 0.21], "900 K": [-0.15, -0.14, -0.05, 0.18]}, "conductivity_mass_in_electron_masses": {"300 K": [0.66, 0.67, 0.71, 0.89], "600 K": [0.77, 0.77, 0.79, 0.95], "900 K": [0.88, 0.88, 0.9, 1.1]}, "seebeck_mass_in_electron_masses": {"300 K": [1.3, 1.3, 1.5, 1.7], "600 K": [1.5, 1.6, 1.6, 1.7], "900 K": [1.6, 1.6, 1.6, 1.6]}, "highest_power_factor_over_relaxation_time_1e10_W_per_m_K2_s": {"300 K": 11, "600 K": 29, "900 K": 44}, "doping_at_that_power_factor_per_cm3": {"300 K": 2e+20, "600 K": 4e+20, "900 K": 7e+20}, "seebeck_coefficient_at_that_power_factor_microvolt_per_K": {"300 K": 127, "600 K": 141, "900 K": 149}, "gap_of_these_bands_eV": 0.08}, "structure": {"cell": {"a": 7.38, "b": 7.361, "c": 10.428}, "sites": [["Cu", "4e", 0, 0.25, 0.6207], ["Sc", "4a", 0, 0, 0], ["Zr", "4c", 0.25, 0.25, 0.25], ["S", "8h", 0, 0.0054, 0.2487], ["S", "8i", 0.2435, 0.25, 0.0048]], "relaxed_in": "r²SCAN", "starting_structure": "a calculated one from the Alexandria database"}, "ground_state": {"method": "r²SCAN", "program": "dft", "energy_above_hull_meV_per_atom": 0, "magnetic_order": "none"}, "notes_on_the_results": {"notes": ["The undoped crystal's own electrons and holes change the coefficient by 10 μV/K or more up to 10¹⁹ per cm³ at 300 K, up to 10²⁰ at 600 K and up to 10²⁰ at 900 K, and the second set's often at heavier doping and lower temperature too. Those values, of which some even have their sign reversed, hang on the gap, and on giving electrons and holes the same relaxation time. r²SCAN usually makes a gap too narrow. HSE06 gives these bands a gap of 0.74 eV.", "The bands have a gap of 0.08 eV, against a gap of 0.08 eV without spin–orbit coupling. A narrow gap or an overlap can change much with the method, and these results with it.", "Within 0.3 eV of their top, the valence bands have maxima at Γ (one valley), at Γ (one valley, 0.02 eV lower) and at Γ (one valley, 0.05 eV lower)."]}, "run_times": {"this_property": ["r²SCAN+SOC single point with band energies, 4 runs (14 atoms, 192 k-points): from 32 s (bands at 18 k-points) to 56 s (bands at 75 k-points) on 16 vCPUs, summing to 2.8 min.", "BoltzTraP2, band interpolation and Boltzmann transport (14 atoms, 10 bands, 175 irreducible k-points): 8 s on 4 vCPUs (AMD EPYC).", "BoltzTraP2, band interpolation and search for valleys (14 atoms, 10 bands, 175 irreducible k-points): 5 s on 4 vCPUs (AMD EPYC).", "Together these used 46 vCPU-minutes."]}}